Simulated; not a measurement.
{"film": "densified amorphous SiO₂", "guest": "Pb", "charge": "+1", "method": "Plane-wave PAW DFT in our DFT code, at Γ, in fixed periodic cells with one added atom of the guest. Many starts were proposed by a learned potential, and r²SCAN found every structure here, with a cutoff of 330 eV, coarse grids and a held total spin. Energies are single points at those structures, with a free spin and the program's search for lower electronic states, in r²SCAN, r²SCAN+rVV10 and PBEsol at 570 eV, and in HSE06 and DD-PBE0 at 510 eV. (The cutoffs are smooth, and the program's warnings quote their upper ends, 10% higher.) Another method may prefer another site, spin or path than r²SCAN's. DD-PBE0 is PBE0 with 1/ε∞ of exact exchange, here 0.43. A full shell with a wide gap was tested for a magnetic state only in r²SCAN. There is no spin–orbit coupling, and no thermal or zero-point term. A cell's highest filled and lowest empty Kohn–Sham levels are given where they lie at the guest, shifted for its images, which can put them outside the gap.", "cells": "The film is modelled by 5 periodic cells, with no surface, which were chosen from 12 for a low energy and a wide gap. Each was built from chosen groups, with no dangling bond, by Wooten, Winer and Weaire's bond switching on our own rough springs, at a chosen 2.7 g/cm³, so its chemistry is assumed, and a deposited film has more defects. The learned potential PET-MAD-S 1.6 then relaxed each, with or without a brief anneal, and kept whichever of 40 or more local disturbances lowered it, and r²SCAN+rVV10 relaxed it to zero stress. This record uses 2 of them.", "check_against_measurements": "This film and charge haven't been checked. In the method's main check, which it missed, singly charged ions' barriers in SiO₂ and As₂Se₃ were about a quarter too low. Six looser comparisons were from 56% too low to 31% too high, and four disputed or doubtful measurements were missed by factors of 2 to 9.", "known_errors": "Cells' barriers scatter by a median 21% of their mean. A missed chain leaves a barrier too high, and a missed site too low. Searched twice as hard from another seed, 11 barriers under 2.8 eV moved by a mean of 7% (37% at worst). Higher ones are usually too high: 11 moved by a mean of 12% (39% at worst), mostly downwards. The RPA, at r²SCAN's structures, differed from 113 full shells' barriers by a mean of 4%, and VASP's r²SCAN from 14 barriers by 1%. In cells four times as large, 9 barriers at charge +1 moved by a mean of 1.4%, and 3 other saddles weren't found again. Real films have rarer and deeper traps, and other defects, than a few small cells do.", "film_alone": {"atoms_in_a_cell": {"Si": 40, "O": 80}, "density_g_per_cm3": 2.57, "r²SCAN_permittivity_at_Γ_as_a_median_of_three_cells": {"static": 4.32, "optical": 2.33}, "gap_at_Γ_eV": {"r²SCAN": 6.37, "r²SCAN+rVV10": 6.26, "PBEsol": 5.62, "HSE06": 7.54, "DD-PBE0": 10.23}}, "definitions": "A cell's barrier is the highest top on the lowest chain of hops found that takes the guest from its lowest site to a site at least 10 Å away, and counts from the lowest site. The search, in r²SCAN, pulled the guest from the low sites in many directions, ran elastic bands between some of them, converged the saddles that mattered, and relaxed to both sides of each. The other methods were run only at the first site and r²SCAN's one or two highest tops, so they can miss their own highest. It's that atom's own barrier, with no field and no other defect. The charge is the whole cell's, and the barrier has no correction for its images. The film's strain energy is that of its atoms as they stand, with the guest taken away, over the untouched film. Its lasting change compares the last site with the first, each emptied and relaxed. Two of the film's atoms count as bonded up to 0.33 Å over their covalent radii's sum, unless both are Si, Ge, B or P and they share two or more N, O or C neighbours. A bond is listed as broken or made only if their distance also changes by over 0.5 Å, and a metal's contacts with metals, Si or Ge aren't listed.", "this_charge's_mean_energy_over_the_stablest_at_mid-gap_eV": {"r²SCAN": 0.0, "HSE06": 0.01}, "mean_barrier_eV": {"r²SCAN": 2.19, "r²SCAN+rVV10": 2.16, "PBEsol": 1.94, "HSE06": 2.23, "DD-PBE0": 2.24}, "methods_spread_percent_of_r²SCAN's": 14, "methods_agree_on_the_cells'_order": true, "rates": {"about": "log₁₀ of the rate a second of such a move, from each method's mean barrier, with an assumed prefactor of 10¹³ a second, no field, and the film and the charge unchanged. An error of 0.2 eV is 1.5 powers of ten at 400 °C.", "100 °C": {"r²SCAN": -16.6, "r²SCAN+rVV10": -16.2, "PBEsol": -13.2, "HSE06": -17.1, "DD-PBE0": -17.3, "r²SCAN's_slowest_and_fastest_cells": [-19.0, -14.2]}, "400 °C": {"r²SCAN": -3.4, "r²SCAN+rVV10": -3.2, "PBEsol": -1.5, "HSE06": -3.7, "DD-PBE0": -3.8, "r²SCAN's_slowest_and_fastest_cells": [-4.7, -2.1]}}, "by_cell": {"cell 1": {"search": "156 pulls and 12 bands met 24 sites and 8 converged saddles, in 4,540 force calls, of which the last 3,602 gained little or nothing.", "barrier_eV": {"r²SCAN": 2.37, "r²SCAN+rVV10": 2.34, "PBEsol": 2.1, "HSE06": 2.42, "DD-PBE0": 2.44}, "r²SCAN": {"lowest_site": {"film's_bonds_changed": "none", "neighbours_Å": "O 2.62, O 2.63, O 2.64, O 2.69", "guest's_Bader_charge_e": 0.88, "cell's_moment_μB": 1.0, "guest's_Hirshfeld_moment_μB": 0.65, "highest_filled_level": {"over_the_film's_valence_edge_eV": 3.28, "share_on_the_guest": 0.6}, "lowest_empty_level": {"over_the_film's_valence_edge_eV": 4.83, "share_on_the_guest": 0.55}, "film's_strain_energy_eV": 0.43, "atoms_within_3.6_Å_of_the_guest_xyz": "O 1.97 1.30 -1.13; O -2.58 0.06 -0.49; O 1.18 -1.43 1.88; O -0.96 0.60 -2.44; O -0.73 0.11 2.67; Si -2.33 -0.23 -2.07; O 1.36 -2.91 -0.36; Si 1.45 2.85 -0.94; Si 0.29 -1.03 3.21; O -2.60 1.62 1.56; O -0.07 3.12 -1.47; Si -1.45 1.60 2.70; O 1.51 3.09 0.65; Si 1.56 -2.90 1.23"}, "highest_top": {"distance_from_the_lowest_site_Å": 4.4, "film's_bonds_changed_since_then": "none", "neighbours_Å": "O 2.32, O 2.46, O 2.58, O 2.65, O 2.68", "guest's_Bader_charge_e": 0.82, "cell's_moment_μB": 1.0, "guest's_Hirshfeld_moment_μB": 0.64, "highest_filled_level": {"over_the_film's_valence_edge_eV": 3.59, "share_on_the_guest": 0.58}, "lowest_empty_level": {"over_the_film's_valence_edge_eV": 5.11, "share_on_the_guest": 0.53}, "film's_strain_energy_eV": 1.65, "atoms_within_3.6_Å_of_the_guest_xyz": "O 1.87 -0.32 -1.34; O -0.30 2.30 0.84; O -2.27 -0.62 -1.05; O -0.23 -2.30 -1.29; O -2.23 0.59 1.36; Si -1.28 1.75 2.03; O 1.96 2.19 -0.45; Si 2.20 1.24 -1.76; Si 2.73 -1.49 -0.58; O 1.79 -2.62 0.12; Si -1.78 -2.05 -1.68; Si -3.19 -0.13 0.23; O -0.69 -2.89 1.20; Si 0.30 -3.21 -0.04; Si 1.01 3.17 0.39; O -0.36 1.15 3.23; O 3.41 -0.75 0.69"}, "hops": [{"top_eV": 2.37, "neighbours_at_the_top_Å": "O 2.32, O 2.46, O 2.58, O 2.65, O 2.68", "next_site_eV": 0.23, "neighbours_there_Å": "O 2.57, O 2.63, O 2.68, O 2.70", "guest_moves_Å": 7.6, "film's_largest_move_Å": 0.2, "lesser_sites_passed": 1}, {"top_eV": 1.14, "neighbours_at_the_top_Å": "O 2.47, O 2.54", "next_site_eV": 0.03, "neighbours_there_Å": "O 2.59, O 2.60, O 2.64", "guest_moves_Å": 6.3, "film's_largest_move_Å": 0.2, "lesser_sites_passed": 1}, {"top_eV": 0.23, "top_is": "a site with next to no barrier beside it", "neighbours_at_the_top_Å": "O 2.52, O 2.53, O 2.58", "next_site_eV": 0.23, "neighbours_there_Å": "O 2.52, O 2.53, O 2.58", "guest_moves_Å": 1.8, "film's_largest_move_Å": 0.4}], "film's_bonds_changed_at_the_end": "none", "lasting_change_in_the_film_eV": 0.0}}, "cell 2": {"search": "221 pulls and 8 bands met 23 sites and 3 converged saddles, in 4,202 force calls, of which the last 3,657 gained little or nothing.", "barrier_eV": {"r²SCAN": 2.01, "r²SCAN+rVV10": 1.99, "PBEsol": 1.78, "HSE06": 2.05, "DD-PBE0": 2.03}, "r²SCAN": {"lowest_site": {"film's_bonds_changed": "none", "neighbours_Å": "O 2.54, O 2.67, O 2.72", "guest's_Bader_charge_e": 0.89, "cell's_moment_μB": 1.0, "guest's_Hirshfeld_moment_μB": 0.73, "highest_filled_level": {"over_the_film's_valence_edge_eV": 2.93, "share_on_the_guest": 0.68}, "lowest_empty_level": {"over_the_film's_valence_edge_eV": 4.33, "share_on_the_guest": 0.57}, "film's_strain_energy_eV": 0.34, "atoms_within_3.6_Å_of_the_guest_xyz": "O 1.29 -0.47 2.13; O -0.67 2.46 0.80; O -2.53 -0.02 -0.99; O 0.48 -2.32 -2.23; O -2.65 -2.13 0.79; O 1.66 -3.08 0.02; Si -1.84 2.30 1.96; Si 2.96 -0.32 1.99"}, "highest_top": {"distance_from_the_lowest_site_Å": 6.7, "film's_bonds_changed_since_then": "none", "neighbours_Å": "O 2.41, O 2.48, O 2.69", "guest's_Bader_charge_e": 0.82, "cell's_moment_μB": 1.0, "guest's_Hirshfeld_moment_μB": 0.72, "highest_filled_level": {"over_the_film's_valence_edge_eV": 3.4, "share_on_the_guest": 0.66}, "lowest_empty_level": {"over_the_film's_valence_edge_eV": 4.48, "share_on_the_guest": 0.53}, "film's_strain_energy_eV": 1.13, "atoms_within_3.6_Å_of_the_guest_xyz": "O -0.24 -2.05 -1.23; O -0.59 2.39 0.32; O 1.19 1.27 2.05; Si 0.94 -2.78 -0.35; Si -0.07 2.30 1.90; O 0.36 -2.75 1.16; O 2.35 -1.95 -0.37; O -0.14 2.19 -2.16; Si -1.36 2.53 -1.14; O -2.47 1.34 -1.32; O 3.23 0.24 0.82; O -1.33 1.68 2.66; Si -1.76 -2.30 -1.83; O -2.15 -0.91 -2.52; Si 2.68 0.63 2.31"}, "hops": [{"top_eV": 1.78, "neighbours_at_the_top_Å": "O 2.35, O 2.58", "next_site_eV": 0.35, "neighbours_there_Å": "O 2.45, O 2.71", "guest_moves_Å": 5.7, "film's_largest_move_Å": 0.1, "lesser_sites_passed": 1}, {"top_eV": 2.01, "neighbours_at_the_top_Å": "O 2.41, O 2.48, O 2.69", "next_site_eV": 0.32, "neighbours_there_Å": "O 2.64", "guest_moves_Å": 4.8, "film's_largest_move_Å": 0.2}, {"top_eV": 1.21, "neighbours_at_the_top_Å": "O 2.37, O 2.67", "next_site_eV": 0.89, "neighbours_there_Å": "O 2.48, O 2.67", "guest_moves_Å": 3.2, "film's_largest_move_Å": 0.3}], "film's_bonds_changed_at_the_end": "none", "lasting_change_in_the_film_eV": 0.0}}}, "run_times": ["further relaxations at one charge, in r²SCAN at the searches' cutoff, in our DFT code, 2 runs (121 atoms): 73 to 74 s each on one H100.", "a stretch of the search for hops, in r²SCAN at the searches' cutoff, in our DFT code, 2 runs (121 atoms): 1,045 to 1,064 s each on one H100.", "single points in r²SCAN, with the search for lower states, in our DFT code, 4 runs (120 to 121 atoms): 106 to 600 s each on 8 vCPUs (AMD EPYC 9755).", "single points in r²SCAN, then r²SCAN+rVV10, then PBEsol, with the search for lower states, in our DFT code, 4 runs (121 atoms): 230 to 269 s each on 8 vCPUs (AMD EPYC 9755).", "single points in HSE06, then DD-PBE0, with the search for lower states, in our DFT code, 4 runs (121 atoms): 24 to 37 s each on one H100.", "relaxations of the film with the guest taken out, in r²SCAN at the searches' cutoff, in our DFT code, 2 runs (120 atoms): 146 to 148 s each on 4 vCPUs (AMD EPYC 9755)."]}